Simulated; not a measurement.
{"formula": "Y3Al", "space_group": "P6_3/mmc", "property": "electric field gradients and quadrupole couplings", "method": {"name": "r²SCAN", "program": "dft", "known_error": "In our tests on 74 crystals, none a known magnet or with a U, 83 quadrupole couplings lay typically 10% from the measured ones, but small ones can be far off, and in four salts with nearly degenerate d orbitals Fe's Mössbauer splittings were mostly 1.6 to 3 times too large."}, "notes": ["The gradients are for atoms at rest. Vzz is the tensor's principal value of largest size. A coupling is the size of eQVzz/h, for the isotope's tabulated quadrupole moment Q (Stone, IAEA, INDC(NDS)-0833, 2021).", "The gradients are those of the magnetic state, whose order, uneven filling of the orbitals or slight distortion can give a site a gradient or an asymmetry that the structure's symmetry forbids. Where it makes a site's atoms differ, the largest is given. An NQR line leaves out the hyperfine field of that order, which would split it."], "caution": "Some of these results are doubtful; see the notes after them.", "values": {"sites": {"Y": {"Vzz_1e21_V_per_m2": 1.07, "asymmetry": 0.41}, "Al": {"Vzz_1e21_V_per_m2": -0.01}}}, "structure": {"cell": {"a": 6.812, "c": 5.494}, "sites": [["Y", "6h", 0.8266, 0.6532, 0.25], ["Al", "2c", "1/3", "2/3", 0.25]], "relaxed_in": "r²SCAN", "starting_structure": "a calculated one from the Open Quantum Materials Database"}, "ground_state": {"method": "r²SCAN", "program": "dft", "energy_above_hull_meV_per_atom": 43, "magnetic_order": "ferromagnetic", "kind_of_order_is_decided_in_this_method": false}, "notes_on_the_results": {"notes": ["By Löwdin's projections, Al's p orbital along the axis of Vzz holds 0.86 electrons, and the two across it 0.88 each on average. These counts move charge from anions to cations, so they compare only between sites with like neighbours, and to about 0.03 electron. In our tests an imbalance of under 0.2 electron followed the gradient poorly.", "At Y, a coarser mesh of k-points may change the gradient by up to a quarter, or by 0.04 × 10²¹ V/m² where it is small.", "At Al the asymmetry comes out as 0.00, with Vzz along c, and 27Al's coupling and highest NQR line as 0.042 and 0.013 MHz. Only Vzz is given as a value, and it shows only that the gradient is near zero, since in a metal so small a one may be mostly the k-mesh's noise.", "The remaining notes are on the crystal's structure and ground state.", "Another structure of this formula, one from Alexandria in space group Immm, lies 8 meV per atom below the crystal.", "The magnetic order is undecided, since the lowest states are too close to rank with confidence. DFT often gives a metal weak moments that the real one lacks, so this one's may not be real."]}, "run_times": {"this_property": ["r²SCAN single point with electric field gradients, 2 runs (8 atoms, spin-polarised): 20 s (1,200 k-points) and 49 s (2,160 k-points) on 16 vCPUs (Intel Xeon).", "r²SCAN single point (8 atoms, 640 k-points, spin-polarised): 37 s on 4 vCPUs (AMD EPYC).", "Together these used 21 vCPU-minutes."]}}